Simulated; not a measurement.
{"film": "amorphous In–Ga–Zn oxide (In:Ga:Zn = 4:1:1)", "defect": "an oxygen vacancy", "series": "Oxygen vacancies in amorphous In–Ga–Zn oxide (In:Ga:Zn = 4:1:1), from site to site", "method": "Plane-wave PAW DFT in our DFT code, at the one k-point (¼, ¼, ¼) and at the film's own fixed lattice. r²SCAN found the structures, with the middle of a smooth cutoff at 330 eV in the searches and then at 540 eV. HSE06, DD-PBE0 and HISS are single points at those structures, at 510 eV. DD-PBE0 has 1/ε∞ = 0.257 of exact exchange, by the film's calculated ε∞, and HISS is a double range-separated hybrid. An even number of electrons was relaxed without spin, and then tested for a lower magnetic state in r²SCAN, but in the hybrids only at saddles with a narrow gap. \"HSE06, relaxed\" is no single point, but has each structure converged again in HSE06. At each charge DFT relaxed starting structures about the site, and for a full shell that stayed there a learned potential proposed more. The lowest form at the site was taken, which needn't be the lowest in the cell. Where hops were searched, it then settled, step by step, into any lower minimum that it reaches with its electrons kept, either over less than 0.2 eV or, if that minimum is no hop away, by a way no higher than its lowest hop. Values are for the settled form unless they say otherwise. A vacancy lies at that O site of the perfect film which is left over when all O are matched to those by the least movement, so it can move while trapped electrons stay on some of the same metals. An ionised one often settles at another site, and its main level then includes that move. Annealing, which wasn't done, would let an ionised one find lower sites and the glass close up further about it, and so raise its levels. A formation energy has the Fermi level at the conduction edge, counts O from ½O₂ and H from ½H₂ at rest, and has Kumagai and Oba's correction for a charge's images. A level (q/q′) is the Fermi level at which those charges tie. Levels are counted from the same method's conduction edge in the perfect cell, with its atoms at rest, so a negative one is in the gap and a positive one in the band. That edge is at Γ, from a 2×2×2 mesh. Electrons that spread over more than a quarter of the atoms are the band's, and give no value. Atoms' shares and charges, lengths and harmonic wavenumbers are r²SCAN's. A free energy adds the ideal gas and three modes for each atom that comes or goes, and no other change in the film's vibrations or edges. To see whether the glass itself had relaxed, each full shell's form was undone, with any missing O put back in the best of up to 25 holes. A form one hop away wasn't, and may include such a gain. It's the end of one of the lowest few hops, and others may end lower. In, Ga and Zn count as bonded to O within 2.65, 2.35 and 2.5 Å, and to H within 2.45, 2.2 and 2.25. A bond to O is broken or made if it passes that by 0.15 Å on both sides. Coordinates are in Å from the O, the vacant site, the H or the middle of two H.", "film's_making": "The film is modelled by 7 cubic, periodic and stoichiometric cells of 174 atoms, with no surface and no hydrogen of their own. A learned potential cooled each from a melt, at 10 K/ps from 1,900 to 700 K, at no pressure. 1 more of this film's cells was dropped for beginning to crystallise. r²SCAN relaxed the cells to zero pressure, though a cube keeps a shear stress of about 1 GPa, and aged them: it put a vacancy (neutral, and +2) or a proton at each O, or a hydride beside each metal atom, relaxed, undid that and relaxed again, and kept any form that was over 0.04 eV lower with no O–O or metal–metal bond. A wider search can still find lower ones. A sputtered or ALD film isn't made so, and its structure may differ.", "known_errors": "At 34 sites r²SCAN's search was repeated with twice the effort and another seed. Of their 60 forms, 49 kept their energy within 0.05 eV. Seven came out lower, by up to 0.4 eV (about 30% of r²SCAN's gap), and four higher, by up to 0.75. Forms in five compositions were relaxed again in cells eight times as large, in r²SCAN at the lower cutoff and with no new search. Some bare vacancies then gave their electrons to the band, and fell by 0.4 to 1.5 eV (30% of r²SCAN's gap or more), so the small cell can hold forms that a film wouldn't. They were all three neutral ones whose filled level lay within 0.3 eV of the conduction edge, three of 13 from there to 0.7, and seven of nine at +1 within 0.6, but none of 13 deeper forms. With electrons kept at the defect, 39 levels moved by 0.05 eV (root mean square; 4% of that gap), and 81 formation energies by 0.06, but 20 others, in which more than five atoms move over 0.5 Å, by 0.18 (15%). At the same structures, 16 r²SCAN levels differed in VASP by 0.04 eV, and 40 formation energies by 0.07 (root mean squares; 3 and 5% of the gap). From each method's conduction edge, 29 levels lay on average 0.57 eV higher in r²SCAN than in the RPA with G₀W₀'s edge, and 0.40 higher in HSE06 (19 and 14% of G₀W₀'s gap). DD-PBE0's and HISS's differed from the RPA's by 2 and 5% of it (root mean squares), though their gaps are 17% wider. Where the ionised vacancy barely stays at its site, how far it settles depends on the search. ", "lab_check": "We found no measured thermodynamic level or formation energy of this defect in an amorphous film, so those and their trends with composition are unchecked. In crystalline ZnO, each method makes the vacancy deep, with no stable +1 charge, as is observed. Its filled level's depth there was 32% (1.0 eV) less than its absorption peak's energy in HSE06, which misses our bar of 0.8 eV, and 9 to 11% less in DD-PBE0 and HISS. With no bar set, 53 neutral vacancies' filled levels in amorphous InGaZnO₄ were compared with the mean optical depths of states in two sorts of transistor, which were put down to vacancies only by comparison with DFT. On average HSE06's were 17 and 31% too shallow, DD-PBE0's 36 and 13% too deep, and HISS's within 15%. HSE06's gap of amorphous InGaZnO₄ is 21% under measured ones, and DD-PBE0's and HISS's are 8 to 9% over.", "cell": {"atoms": "In48 Ga12 Zn12 O102", "side_Å": 13.17, "film's_density_g/cm³": 6.37}, "site": "cell 6, site 173 (In2Ga), an O that was chosen at random, apart from its cell's others, but its defect then led to a lower form of the cell, in which it needn't be a typical one", "that_O_in_the_perfect_film": {"its_metals_(and_how_many_O_each_has)": "Ga at 1.85 Å (4 O), In at 2.04 Å (6 O), In at 2.15 Å (5 O)", "Bader_charge_e": -1.3, "electron's_potential_energy_over_the_mean_at_O_eV": 0.38, "atoms_within_3.5_Å_xyz": "O 0.00 0.00 0.00; Ga 0.40 -0.37 -1.77; In -0.77 -1.17 1.48; In -0.01 2.11 -0.36; O 1.08 1.34 -1.97; O -1.27 -0.45 -2.62; Zn 2.77 0.82 0.77; O 1.66 2.37 0.89; O 0.30 -0.05 3.02; O -1.52 -2.64 -0.05; O -1.93 2.05 -1.35; O 1.83 -1.46 -2.10; O -2.78 -0.06 1.72; O 3.08 -1.05 0.96; O 0.51 -2.88 1.78"}, "cell's_gap_eV": {"r²SCAN": 1.22, "HSE06": 2.28, "DD-PBE0": 3.04, "HISS": 3.23, "HSE06, relaxed": 2.4}, "calculated_static_permittivity_in_the_correction": 14.0, "charges": [{"charge": "+2", "starting_structures": "28, of which 3 went to another place or bonding", "film's_change": {"furthest_move": "Ga by 0.77 Å", "move_over_0.5_Å": "1 Ga and 1 In", "bonds_made": "1 In–O and 1 Ga–O"}, "atoms_within_3.5_Å_xyz": "In -0.92 -1.29 1.71; Ga 0.47 -0.35 -2.55; O 1.14 1.27 -2.04; In 0.11 2.62 -0.88; O -1.38 -2.42 -0.05; O 1.57 2.37 0.64; O -1.36 -0.40 -2.56; Zn 2.79 0.87 0.64; O 0.24 -0.08 3.03; O -1.90 2.09 -1.36; O 1.90 -1.42 -2.18; O -2.77 -0.06 1.75; O 3.04 -1.02 0.94; O 0.50 -2.89 1.83", "formation_energy_eV": {"r²SCAN": 2.87, "HSE06": 3.08, "DD-PBE0": 3.76, "HISS": 4.19, "HSE06, relaxed": 3.21}, "of_which_the_images'_correction_in_r²SCAN_eV": 0.36, "a_lower_form_one_hop_away": {"hop": "the vacancy moves", "barrier_in_r²SCAN_eV": 0.61, "formation_energy_eV": {"r²SCAN": 1.9, "HSE06": 2.0, "DD-PBE0": 2.66, "HISS": 2.94, "HSE06, relaxed": 2.08}}}, {"charge": "+1", "starting_structures": "7, of which 5 gave electrons to the conduction band", "trapped_electrons": {"of_the_highest_filled_level": "In with 3 O has 42% (and gains 0.64 e)"}, "film's_change": {"furthest_move": "In by 1.50 Å", "move_over_0.5_Å": "2 In, 2 O, 2 Ga and 1 Zn", "bonds_broken": "2 In–O, 1 Ga–O and 1 Zn–O", "bonds_made": "3 In–O, 2 Ga–O and 1 Zn–O"}, "trapped_electrons'_Kohn–Sham_level_eV": {"r²SCAN": -0.91, "HSE06": -1.44, "DD-PBE0": -2.16, "HISS": -2.04, "HSE06, relaxed": -1.44}, "formation_energy_eV": {"r²SCAN": 3.74, "HSE06": 3.73, "DD-PBE0": 4.08, "HISS": 4.44, "HSE06, relaxed": 3.79}, "of_which_the_images'_correction_in_r²SCAN_eV": 0.14}, {"charge": "0", "starting_structures": "34, of which 3 gave electrons to the conduction band", "trapped_electrons": {"of_the_highest_filled_level": "In with 4 O has 25% (and gains 0.82 e), In with 4 O has 12% (and gains 0.32 e)", "closest_of_those_metals": "In–In at 2.94 Å, against 3.84 in the perfect film"}, "film's_change": {"furthest_move": "In by 0.72 Å", "move_over_0.5_Å": "1 In and 2 Ga", "bonds_broken": "1 Ga–O", "bonds_made": "2 Ga–O"}, "atoms_within_3.5_Å_xyz": "In -0.35 -0.77 1.04; In -0.07 1.85 -0.26; Ga 0.47 -0.36 -2.49; O 1.05 1.29 -1.96; O -1.36 -2.48 -0.16; O -1.36 -0.41 -2.60; O 1.69 2.29 0.85; O -1.95 2.02 -1.34; Zn 2.90 0.83 0.77; O 0.33 -0.02 3.14; O 1.90 -1.44 -2.15; O 0.47 -2.68 1.75; O -2.75 0.01 1.75; O 3.07 -1.08 0.97", "trapped_electrons'_Kohn–Sham_level_eV": {"r²SCAN": -0.76, "HSE06": -1.34, "DD-PBE0": -2.05, "HISS": -1.86, "HSE06, relaxed": -1.5}, "formation_energy_eV": {"r²SCAN": 3.28, "HSE06": 2.95, "DD-PBE0": 2.97, "HISS": 3.23, "HSE06, relaxed": 2.98}}], "level_(+2/0)_from_the_conduction_edge_eV": {"r²SCAN": 0.21, "HSE06": -0.06, "DD-PBE0": -0.39, "HISS": -0.48, "HSE06, relaxed": -0.12}, "that_level_with_the_lower_forms_one_hop_away_eV": {"r²SCAN": 0.69, "HSE06": 0.48, "DD-PBE0": 0.15, "HISS": 0.15, "HSE06, relaxed": 0.45}, "stable_charge_at_the_conduction_edge,_before_any_hop": {"r²SCAN": "+2", "HSE06": "0", "DD-PBE0": "0", "HISS": "0", "HSE06, relaxed": "0"}, "those_methods_agree_on_it": false, "levels_with_every_charge_at_the_chosen_site_eV": {"(+2/+1)": {"r²SCAN": 0.87, "HSE06": 0.65, "DD-PBE0": 0.33, "HISS": 0.25, "HSE06, relaxed": 0.58}, "(+1/0)": {"r²SCAN": -0.45, "HSE06": -0.78, "DD-PBE0": -1.11, "HISS": -1.2, "HSE06, relaxed": -0.81}}, "correlation_energy_U_there,_the_second_electron's_level_less_the_first's_eV": {"r²SCAN": -1.32, "HSE06": -1.43, "DD-PBE0": -1.44, "HISS": -1.46, "HSE06, relaxed": -1.39}, "notes": ["Adding this defect and undoing it lowered the cell by 0.36 eV in r²SCAN, so the search began again from the lower cell, in which the chosen O may have moved, and all values are counted from that.", "In HSE06, DD-PBE0, HISS and relaxed HSE06, the other charge is the stable one after that hop."], "note_on_the_runs": "A run of rough relaxations has up to four, with the time of all and the steps of the longest.", "run_times": ["rough r²SCAN relaxations of a search, in our DFT code, 54 runs (173 to 174 atoms): 61 to 749 s each on 8 vCPUs (AMD EPYC).", "relaxations with a learned potential, and not DFT, 4 runs (173 atoms): 5 to 9 s each on one shared H100.", "r²SCAN relaxation and single point, in our DFT code, 5 runs (173 to 174 atoms): 229 to 616 s each on 8 vCPUs (AMD EPYC, Intel Xeon).", "single points in HSE06, DD-PBE0, HISS, with the search for lower states, in our DFT code, 3 runs (173 to 174 atoms): 39 to 60 s each on one H200.", "HSE06 relaxation and single point, in our DFT code, 3 runs (173 to 174 atoms): 23 to 26 s each on one H200.", "rough r²SCAN relaxations of a search, in our DFT code, 4 runs (173 atoms): 259 to 368 s each on 4 vCPUs (AMD EPYC, Intel Xeon).", "single points in HSE06, DD-PBE0, HISS, with the search for lower states, in our DFT code (173 atoms): 3,067 s on 16 vCPUs (AMD EPYC).", "HSE06 relaxation and single point, in our DFT code (173 atoms): 3,669 s on 16 vCPUs (Intel Xeon).", "the molecule O₂ in each method, in our DFT code (2 atoms): 58 s on one H200.", "r²SCAN force constants by finite differences, in our DFT code (174 atoms): 296 s on 8 vCPUs (AMD EPYC).", "single points in r²SCAN, HSE06, DD-PBE0, HISS, with the search for lower states, in our DFT code (174 atoms): 139 s on one H200.", "single points in HSE06, with the search for lower states, in our DFT code (174 atoms): 37 s on one H200."]}